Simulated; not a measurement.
{"formula": "BaIrO4", "space_group": "P-1", "property": "effective masses", "method": {"name": "r²SCAN without spin–orbit coupling or phonons, as the bare bands' conductivity masses, averaged over each edge's carriers at 300 K", "program": "The DFT code and BoltzTraP2 26.3.1", "known_error": "We have no test on magnets or on bands as narrow as its electrons' and holes', whose masses depend strongly on the functional, and whose real carriers often hop as small polarons."}, "notes": ["A carrier's mass is the harmonic mean over directions.", "The distance to the next band is the least at one k-point, among the states within 0.1 eV of the edge.", "Spin–orbit coupling on its heavy atoms can change the masses markedly.", "The moments are held in their order, which a real crystal may have lost at 300 K. Another order, even of nearly the same energy, can halve or double a heavy mass.", "Values are capped at 50 mₑ. A heavier mass is only rough, and the interpolation's noise can make it far too light.", "The remaining notes are on the crystal's structure and ground state.", "The magnetic orders were compared without spin–orbit coupling, which is strong on Ir, and can change which is lowest.", "r²SCAN can choose the wrong magnetic order, or give one to a crystal that really has none."], "caution": "Some of these results are doubtful; see the notes after them.", "values": {"electron_mass_mₑ": 19, "electron_masses_by_direction_mₑ": {"at 36° from the normal to the ab plane": 8.5, "at 35° from b": 35, "at 28° from c": "over 50"}, "electron_density_of_states_mass_mₑ": 15, "effective_density_of_conduction_states_at_300_K_per_cm3": 1.4e+21, "distance_to_the_next_conduction_band_of_its_spin_eV": 0.01, "hole_mass_mₑ": 17, "hole_masses_by_direction_mₑ": {"at 36° from the normal to the ac plane": 8.8, "at 41° from b": 28, "at 34° from c": 46}, "hole_density_of_states_mass_mₑ": 15, "effective_density_of_valence_states_at_300_K_per_cm3": 1.4e+21, "distance_to_the_next_valence_band_of_its_spin_eV": 0.0}, "structure": {"cell": {"a": 5.677, "b": 6.207, "c": 6.346, "alpha": 102.33, "beta": 109.86, "gamma": 100.52}, "sites": [["Ba", "2i", 0.1447, 0.2479, 0.3365], ["Ir", "2i", 0.4966, 0.2516, 0.9962], ["O", "2i", 0.2091, 0.139, 0.7269], ["O", "2i", 0.3077, 0.9627, 0.0667], ["O", "2i", 0.3224, 0.6602, 0.6849], ["O", "2i", 0.3229, 0.5075, 0.0783]], "relaxed_in": "r²SCAN", "starting_structure": "a calculated one from the Alexandria database"}, "ground_state": {"method": "r²SCAN", "program": "dft", "energy_above_hull_meV_per_atom": 71, "magnetic_order": "antiferromagnetic", "kind_of_order_is_decided_in_this_method": false}, "notes_on_the_results": {"notes": ["Electrons: 8.51 mₑ at 36° from the normal to the ab plane, 35.1 at 35° from b and 87 at 28° from c, with a harmonic mean of 19.0. Their density-of-states mass, with all bands and valleys, is 14.6 mₑ. At the edge's own wavevector, the next band of its spin lies 0.14 eV higher. Among the states within 0.1 eV of the edge, that vertical distance falls to about 0.01 eV.", "The gap of these bands, 0.57 eV, is well under HSE06's, 1.79, but HSE06 can overstate the gaps of such compounds, so either may be the nearer.", "The real crystal may be a metal, without these band edges.", "The magnetic cell is twice as large as the crystal's primitive cell. That folds the bands, so the next band can be the same one, brought from another wavevector.", "The remaining notes are on the crystal's structure and ground state.", "The crystal's relaxation began in space group C2/c with 12 atoms in the primitive cell, and didn't keep that symmetry.", "The magnetic order is undecided, since the lowest states are too close to rank with confidence.", "Without a U, the gap in r²SCAN of a compound with moments on an open d shell can be several times too narrow."]}, "run_times": {"this_property": ["r²SCAN single point with band energies, 6 runs (24 atoms, 120 k-points, spin-polarised): from 29 s (bands at 20 k-points) to 77 s (bands at 320 k-points) on 16 vCPUs (AMD EPYC), summing to 4.9 min.", "BoltzTraP2, band interpolation and Boltzmann transport (24 atoms, 20 bands, 360 irreducible k-points): 10 s on 4 vCPUs (Intel Xeon).", "Together these used 79 vCPU-minutes."]}}